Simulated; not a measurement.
{"formula": "BiGeTe3", "space_group": "C2/m", "property": "Bader charges", "method": {"name": "r²SCAN+rVV10, with Bader's analysis of the density", "program": "our DFT code", "known_error": "In our tests on over 100 crystals, our DFT code's and VASP's mean charges of an element differed by 0.01 e in the median, and by about 0.3 e at most, in perchlorates, where our DFT code's match a calculation with all the electrons."}, "notes": ["Sites are numbered by element in the order of the structure's list, and are given only where an element's atoms differ by 0.05 e or more.", "A Bader charge is not an oxidation state: in a salt it's usually smaller, and in an alloy it also counts how the atoms share the space.", "Our own script averages the atoms' charges, and gives any maximum of the density on a bond between two like atoms of a non-metal or metalloid to those atoms.", "Electrons between the atoms, as in an electride, count as an atom's unless the density has a maximum there.", "The values leave out spin–orbit coupling."], "caution": "The crystal's structure or ground state is in some doubt; see the notes after the results.", "values": {"mean_charges_e": {"Bi": 0.76, "Ge": 0.44, "Te": -0.4}, "charges_of_unlike_sites_e": {"Te1": -0.48, "Te2": -0.5, "Te3": -0.23}, "mean_basin_volumes_Å3": {"Bi": 26.7, "Ge": 21.5, "Te": 37.5}}, "structure": {"cell": {"a": 24.239, "b": 4.328, "c": 6.132, "beta": 93.43}, "sites": [["Bi", "4i", 0.1145, 0, 0.1841], ["Ge", "4i", 0.3049, 0, 0.2999], ["Te", "4i", 0.1154, 0, 0.6958], ["Te", "4i", 0.2918, 0, 0.7552], ["Te", "4i", 0.4795, 0, 0.7852]], "relaxed_in": "r²SCAN+rVV10", "starting_structure": "a calculated one from the Alexandria database"}, "ground_state": {"method": "r²SCAN+rVV10", "program": "our DFT code", "energy_above_hull_meV_per_atom": 86, "magnetic_order": "none"}, "notes_on_the_results": {"notes": ["The remaining notes are on the crystal's structure and ground state.", "The crystal lies 86 meV per atom above another structure of this formula, one built by analogy with a form of SnGeTe₃, in space group P-31m.", "The ground state's bands, in r²SCAN+rVV10, touch or overlap only slightly, and that functional can close a real gap.", "Spin–orbit coupling takes the ground state's density of states at the Fermi level from 0.05 to 0.08 per eV per atom."]}, "run_times": {"this_property": ["Our DFT code, r²SCAN+rVV10 single point with Bader charges (10 atoms, 120 k-points): 16 s on 16 vCPUs (AMD EPYC)."]}}